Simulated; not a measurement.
{"formula": "ZrSnS3", "space_group": "Pnma", "property": "relaxed structure and ground state", "method": {"name": "vdW-DF3-opt2", "program": "VASP 6.6.1", "in_general": "The crystal is relaxed with density functional theory in VASP, a plane-wave PAW code, using vdW-DF3-opt2, a nonlocal van der Waals functional, with spin. DFT starts from a learned potential's guess (PET-MAD or PET-OMat) where that lies near the starting structure, and from the starting structure too where the guess goes far. A few collinear magnetic orders are tried wherever a moment survives, and the relaxation keeps the starting symmetry unless such an order lowers it. All this is at 0 K, for perfectly ordered crystals, without zero-point energy, spin–orbit coupling or a Hubbard U. VASP gives the energies, forces and stresses, and our own optimiser moves the atoms and the cell, with the stress corrected for the finite cutoff."}, "values": {"volume_Å3_per_atom": 23.55, "density_g_per_cm3": 4.32, "formation_energy_eV_per_atom": -1.213, "band_gap_eV": 0.87, "least_direct_gap_eV": 0.87, "magnetic_order": "none"}, "structure": {"cell": {"a": 9.211, "b": 3.723, "c": 13.735}, "sites": [["Zr", "4c", 0.1636, 0.25, 0.0477], ["Sn", "4c", 0.0379, 0.25, 0.6711], ["S", "4c", 0.0103, 0.25, 0.8912], ["S", "4c", 0.1682, 0.25, 0.4893], ["S", "4c", 0.2722, 0.25, 0.2175]], "relaxed_in": "vdW-DF3-opt2", "starting_structure": "a measured one from the Crystallography Open Database", "before_relaxation": {"space_group": "Pnma", "cell": {"a": 9.188, "b": 3.717, "c": 13.839}, "sites": [["Zr", "4c", 0.1638, 0.25, 0.0495], ["Sn", "4c", 0.0367, 0.25, 0.6715], ["S", "4c", 0.0123, 0.25, 0.8924], ["S", "4c", 0.1682, 0.25, 0.4918], ["S", "4c", 0.2742, 0.25, 0.2166]]}}, "measured": ["Measured at 295 K: a = 9.188 Å, b = 3.717 Å and c = 13.839 Å (Meetsma et al., Acta Crystallographica C, 1993; COD 2001131). The relaxed volume is 0.3% smaller. In the measured cell, the relaxed fractional coordinates put every atom within 0.04 Å of its measured place."], "notes_on_the_results": {"notes": ["Relaxed ZrSnS₃: space group Pnma, 20 atoms in the primitive cell, 23.55 Å³ per atom, 4.32 g/cm³", "Neighbours: Zr has 6 S at 2.54 to 2.60 Å [ZrS₆ octahedron, angles 86 to 94°]. Sn has 4 S (2 at 2.63, 1 at 2.77 and 1 at 3.03 Å) [SnS₄, all to one side, with angles of 79, 86, 90 and 159°; 2 more S at 3.45 Å]. S1 has 3 Zr (1 at 2.57 and 2 at 2.60 Å) and 1 Sn at 3.03 Å. S2 has 2 Zr at 2.55 Å and 1 Sn at 2.77 Å. S3 has 1 Zr at 2.54 Å and 2 Sn at 2.63 Å. The shortest Zr–Zr distance is 3.72 Å, Sn–Sn 3.72 Å and Zr–Sn 3.73 Å.", "The strongest bonds, judged by their lengths, form chains, and the shortest contact between those is Sn–S at 3.03 Å.", "DFT ends in this structure both from the starting structure and from a learned potential's guess.", "Formation energy: −1.213 eV per atom, from hcp Zr (space group P6_3/mmc), white Sn (space group I4_1/amd; vdW-DF3-opt2 puts this form 13 meV per atom lower than grey Sn) and orthorhombic S₈ (space group Fddd).", "Magnetism: no moments survive from a start with parallel spins.", "Band gap (vdW-DF3-opt2): 0.87 eV, direct, at a point near k = (0.17, 0, 0). The conduction bands are as low at Γ, to within 0.01 eV. Here k is in the reciprocal axes of the conventional cell."]}, "run_times": {"this_calculation": ["VASP, vdW-DF3-opt2 single point, 4 runs (20 atoms): from 88 s (12 k-points, spin-polarised, light settings) to 3.0 min (48 k-points) on 32 vCPUs (AMD EPYC), summing to 8.9 min.", "The learned potential PET-OMat, finite-difference Hessian to precondition DFT's relaxation, 4 runs (20 atoms): 9 to 11 s each on 4 vCPUs (AMD EPYC), summing to 39 s.", "VASP, vdW-DF3-opt2 relaxation, 4 runs (20 atoms): from 3.0 min (12 k-points, 3 steps) to 6.6 min (12 k-points, 7 steps) on 32 vCPUs (AMD EPYC), summing to 20 min.", "VASP, vdW-DF3-opt2 single point with band energies (20 atoms, 48 k-points, bands at 86 k-points): 8.4 min on 32 vCPUs (AMD EPYC).", "Together these used 20 vCPU-hours."]}}